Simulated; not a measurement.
{"formula": "CaSnF6", "space_group": "R-3", "property": "phonon spectrum", "method": {"name": "harmonic phonons by finite displacements in r²SCAN", "program": "The DFT code for the forces and phonopy 4.13 for the interpolation, with our own scripts for the force constants and sums", "known_error": "In our tests of r²SCAN on insulators without moments, the highest optical frequency at Γ, without any longitudinal shift, was typically 1.3% from the measured one (91 crystals) and the entropy at 298 K 1.2% (62), with nine in ten within about 6 and 4%, but one soft polar mode was 30% too low."}, "notes": ["The force constants are from frozen waves at 8 distinct wavevectors, on a superlattice that is at least 16 Å across.", "The LO–TO splitting is from Born charges and ε∞ found by perturbation theory with r²SCAN.", "The optical frequencies at Γ are without the shift of the longitudinal modes.", "The sums over the modes are given whether or not the crystal survives to each temperature, and leave out anharmonicity and thermal expansion.", "An instability between the calculated wavevectors could be missed, as could a weak one to a uniform strain.", "The Debye temperature is that of a Debye spectrum with the same mean frequency, and can lie far from the usual one, which rests on the sound waves.", "The dispersion's lines are in the reciprocal axes of the conventional cell, and run from Γ up to the wave that doubles the primitive cell. A point with * is interpolated, which is least sure for the lowest branches, and can make a real mode imaginary. At ζ = 0 the longitudinal modes have their shift for that direction.", "Wavevectors q are in the reciprocal axes of the conventional cell.", "The values leave out spin–orbit coupling.", "The remaining notes are on the crystal's structure and ground state.", "The gap of a halide in r²SCAN is typically 25 to 35% too narrow, by our tests."], "values": {"has_imaginary_modes": false, "highest_frequency_cm-1": 637, "optical_frequencies_at_gamma_cm-1": [70, 70, 127, 140, 140, 149, 190, 190, 197, 236, 249, 249, 294, 294, 294, 486, 486, 559, 559, 560, 614], "highest_longitudinal_frequency_at_gamma_cm-1": 637, "frequencies_at_zone_boundary_cm-1": {"q = (0, 1/2, 1)": [37, 39, 63, 79, 94, 124, 133, 140, 151, 182, 193, 206, 214, 233, 253, 307, 313, 346, 486, 549, 561, 561, 566, 608], "q = (1/2, 0, 1/2)": [53, 67, 76, 80, 89, 104, 148, 164, 189, 190, 205, 224, 233, 253, 257, 271, 280, 303, 486, 488, 560, 561, 617, 624], "q = (0, 0, 3/2)": [64, 64, 82, 87, 87, 99, 159, 159, 190, 197, 197, 213, 249, 249, 263, 269, 269, 302, 486, 486, 560, 560, 619, 631]}, "dispersion_cm-1": {"(ζ, 0, 0)": {"ζ = 0": [0, 0, 0, 70, 70, 127, 140, 142, 149, 190, 197, 232, 236, 249, 249, 294, 294, 324, 486, 486, 559, 560, 614, 632], "ζ = 3/8*": [41, 55, 63, 83, 88, 108, 148, 151, 172, 196, 209, 217, 227, 245, 253, 279, 292, 316, 487, 492, 560, 561, 615, 620], "ζ = 3/4": [40, 60, 70, 87, 92, 106, 142, 160, 171, 194, 199, 215, 235, 246, 255, 272, 297, 317, 487, 496, 560, 562, 614, 619], "ζ = 9/8*": [50, 51, 69, 84, 90, 107, 150, 153, 172, 193, 201, 219, 238, 246, 251, 282, 293, 310, 486, 493, 560, 560, 616, 625], "ζ = 3/2": [37, 39, 63, 79, 94, 124, 133, 140, 151, 182, 193, 206, 214, 233, 253, 307, 313, 346, 486, 549, 561, 561, 566, 608]}, "(ζ, ζ, 0)": {"ζ = 0": [0, 0, 0, 70, 70, 127, 140, 142, 149, 190, 197, 232, 236, 249, 249, 294, 294, 324, 486, 486, 559, 560, 614, 632], "ζ = 1/6*": [31, 46, 51, 79, 83, 115, 145, 148, 162, 196, 206, 228, 230, 239, 264, 273, 290, 320, 487, 491, 560, 560, 614, 624], "ζ = 1/4": [42, 59, 70, 85, 90, 103, 144, 154, 168, 199, 206, 223, 227, 240, 254, 270, 298, 322, 486, 497, 560, 562, 613, 616], "ζ = 1/3*": [51, 59, 70, 84, 92, 106, 141, 153, 163, 192, 203, 216, 224, 236, 244, 285, 310, 330, 486, 510, 561, 563, 602, 612], "ζ = 1/2": [37, 39, 63, 79, 94, 124, 133, 140, 151, 182, 193, 206, 214, 233, 253, 307, 313, 346, 486, 549, 561, 561, 566, 608]}, "(0, 0, ζ)": {"ζ = 0": [0, 0, 0, 70, 70, 127, 140, 140, 153, 190, 190, 236, 249, 249, 255, 294, 294, 308, 486, 486, 559, 559, 614, 637], "ζ = 3/8*": [22, 22, 29, 74, 74, 123, 142, 142, 159, 192, 192, 234, 248, 248, 256, 291, 291, 308, 486, 486, 559, 559, 614, 636], "ζ = 3/4*": [42, 42, 54, 81, 81, 115, 147, 147, 170, 196, 196, 228, 247, 247, 259, 284, 284, 306, 486, 486, 559, 559, 616, 633], "ζ = 9/8*": [57, 57, 72, 86, 86, 106, 154, 154, 183, 198, 198, 219, 247, 247, 262, 275, 275, 303, 486, 486, 560, 560, 618, 631], "ζ = 3/2": [64, 64, 82, 87, 87, 99, 159, 159, 190, 197, 197, 213, 249, 249, 263, 269, 269, 302, 486, 486, 560, 560, 619, 631]}}, "density_of_states": {"bin_width_cm-1": 40, "percent_of_modes": [2, 11, 12, 9, 9, 13, 9, 8, 3, 0, 0, 0, 8, 2, 8, 7]}, "mean_frequency_cm-1": 270, "mean_frequency_by_element_cm-1": {"Ca": 237, "Sn": 223, "F": 283}, "debye_temperature_of_the_mean_frequency_K": 518, "widest_gap_cm-1": 140, "branch_groups": [{"branches": 18, "range_cm-1": [0, 346], "kinetic_energy_percent": {"F": 70, "Ca": 16, "Sn": 14}}, {"branches": 2, "range_cm-1": [486, 549], "kinetic_energy_percent": {"F": 98}}, {"branches": 4, "range_cm-1": [559, 637], "kinetic_energy_percent": {"F": 87, "Sn": 13}}], "zero_point_energy_meV_per_atom": 50.2, "vibrational_free_energy_meV_per_atom": {"50 K": 50, "100 K": 46, "200 K": 31, "298 K": 7, "600 K": -105, "1000 K": -311}, "vibrational_entropy_J_per_K_mol_atoms": {"50 K": 3.4, "100 K": 9.2, "200 K": 19.5, "298 K": 27.3, "600 K": 43.1, "1000 K": 55.4}, "isochoric_heat_capacity_J_per_K_mol_atoms": {"50 K": 5.6, "100 K": 11.5, "200 K": 18.0, "298 K": 21.0, "600 K": 23.8, "1000 K": 24.5}, "isochoric_specific_heat_at_298_K_J_per_g_K": 0.615, "mean_on_site_force_constant_N_per_m": {"Ca": 153, "Sn": 589, "F": 131}, "rms_displacement_along_one_axis_at_298_K_Å": {"Ca": 0.123, "Sn": 0.115, "F": 0.172}, "rms_displacement_along_one_axis_at_0_K_Å": {"Ca": 0.05, "Sn": 0.038, "F": 0.075}, "rms_displacement_by_axis_at_298_K_Å": {"Ca": {"c": 0.118, "perpendicular to c": 0.126}, "Sn": {"c": 0.111, "perpendicular to c": 0.118}, "F": {"c": 0.176, "perpendicular to c": 0.17}}}, "structure": {"cell": {"a": 5.678, "c": 14.707}, "sites": [["Ca", "3a", 0, 0, 0], ["Sn", "3b", 0, 0, 0.5], ["F", "18f", 0.0237, 0.4214, 0.2442]], "relaxed_in": "r²SCAN", "starting_structure": "a calculated one from the Materials Project"}, "ground_state": {"method": "r²SCAN", "program": "dft", "energy_above_hull_meV_per_atom": 0, "magnetic_order": "none"}, "notes_on_the_results": {"notes": ["The zone's boundary is listed only where a wave doubles the cell. The softest mode there has 48% of its kinetic energy on Sn, 38% on F and 14% on Ca, and moves the atoms mostly perpendicular to c."]}, "run_times": {"this_property": ["r²SCAN single point, 91 runs: from 8 s (8 atoms, 4×4×4 k-mesh) to 47 s (32 atoms, 16 k-points) on 4 vCPUs (AMD EPYC), summing to 41 min.", "r²SCAN DFPT permittivity and Born charges with their ground state (8 atoms, 4×4×4 k-mesh, further k-points of its own for the field's response): 18 s on 4 vCPUs (AMD EPYC).", "phonopy, phonon spectrum and thermal properties from given force constants (8 atoms): 3 s on 4 vCPUs (Intel Xeon).", "phonopy, phonon density of states from given force constants (8 atoms): 2 s on 4 vCPUs (Intel Xeon).", "phonopy, phonon dispersion from given force constants (8 atoms): 1 s on 4 vCPUs (Intel Xeon).", "Together these used 2.7 vCPU-hours."]}}